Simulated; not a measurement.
{"formula": "Sc4HfAl2", "space_group": "R-3m", "property": "magnetic ground state among collinear orders", "method": {"name": "r²SCAN", "program": "dft", "known_error": "On metals with no moment on V to Ni or in an f shell in our tests, it told rightly whether a magnet has a net moment or is an antiferromagnet in 4 of 7, gave moments to 7 of 18 that have no magnetic order, and made weak magnets' moments several times too large. Its competing phases and elements may have used any of our builds. Put on one zero, their energies agreed within 0.13 meV per atom in nine of ten, but about one magnetic run in fifty ended in another state."}, "notes": ["The moments are spins alone, and a site's is that within a sphere whose radius is about 0.4 of its atom's shortest bond.", "A label such as Sc1 counts that element's sites, in the structure's order.", "The values with spin–orbit coupling rest on a further run, with no atom moved and the spins started along c. All the others leave it out."], "caution": "Some of these results are doubtful; see the notes after them.", "values": {"magnetic_order": "antiferromagnetic", "kind_of_order_is_decided_in_this_method": true, "net_moment_μB_per_formula_unit": 0.0, "site_moments_μB": {"Sc1": [0.32, -0.32], "Sc2": [0.09, -0.09]}, "with_spin_orbit": {"sizes_of_spin_moments_μB": {"Sc": {"from": 0.09, "to": 0.32}}}, "without_it_on_the_same_k_points": {"sizes_of_spin_moments_μB": {"Sc": {"from": 0.09, "to": 0.32}}}, "list_of_orders": [{"order": "the ground state's order (spins opposed in all of the Sc1–Sc1 pairs at 5.93 Å)", "energy_meV_per_magnetic_atom": -5.2}, {"order": "parallel spins (0.1 μB on Sc)", "energy_meV_per_magnetic_atom": 0}, {"order": "no moments", "energy_meV_per_magnetic_atom": 1.4}]}, "structure": {"cell": {"a": 4.853, "c": 22.09}, "sites": [["Sc", "6c", 0, 0, 0.1349], ["Sc", "6c", 0, 0, 0.407], ["Hf", "3a", 0, 0, 0], ["Al", "6c", 0, 0, 0.2713]], "relaxed_in": "r²SCAN", "starting_structure": "a calculated one from the Alexandria database"}, "ground_state": {"method": "r²SCAN", "program": "dft", "energy_above_hull_meV_per_atom": 88}, "notes_on_the_results": {"notes": ["By their coarse meshes of k-points, the list's energies can be several meV off.", "Spins are parallel out to 5.78 Å, and opposed in all of the Sc1–Sc1 pairs at 5.96 Å and in none at 7.54 Å. The spins form (001) layers 1.4 to 6.0 Å apart, two up and two down. Only some starts reach its moments, and DFT often gives such a metal moments that the real one lacks, so this one's may not be real.", "This is the lowest state found from nine collinear starts. The list's distances and energies, per magnetic atom, are from rougher runs with fewer k-points, on the structure relaxed from parallel spins. With the two compared states relaxed and with the full k-points, this state lies 5.5 meV per magnetic atom below the state without moments. The atoms that count as magnetic here are half of the Sc."]}}